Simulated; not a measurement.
{"material": "amorphous In₃₀Al₂₈Sn₂₄Zn₁₈ oxide", "family": "amorphous oxide semiconductors", "design": {"base": "In", "second": "Zn", "second_percent": 18, "third": "Al", "third_percent": 28, "fourth": "Sn", "fourth_percent": 24}, "nominal_atomic_percent": {"Al": 11.07, "In": 11.86, "O": 60.47, "Sn": 9.49, "Zn": 7.11}, "method": "One cell of this glass, which learned potentials quenched from the melt and DFT then relaxed. One cell's values scatter about the glass's. Springs kept the hot anions from pairing. So fast a quench leaves more disorder than a real glass has, and the composition may really crystallise or unmix. VASP then calculated the cells in r²SCAN+rVV10 at one k-point, without spin. A cell counts as relaxed if no force is over 0.15 eV/Å. A learned potential proposes how the ions follow a strain or a field, and directions in which it slides are pinned. That can leave one cell's modulus a fifth too high. The moduli are Voigt's averages, an upper bound. Neighbours are counted within 1.32 times the cation's usual distance to its three nearest anions, and their means are over the cations. The mean bond length averages each kind of bond's median. The formation energy is from the elements' crystals and molecules, whose runs had their own cutoff and k-meshes, with no correction. The electrons' responses are plain r²SCAN's. The spectrum is of independent electrons on a finer mesh, with the empty bands raised by HSE06's shift. Tauc's line is fitted where α is 30,000 to 200,000 per cm, and no gap is given where it ends well below the cells' lowest transitions. The index is at 633 nm, from ε∞ in a finite field, with that spectrum's dispersion.", "check_against_measurements": {"summary": "Against measurements on dense films and bulk glasses of oxides and oxynitrides, this method's mean error, and its root-mean-square error in a change, were: density 1% low and 5% (45 cases); Young's modulus 18% low and 21% (29 cases); index 1% high and 3% (34 cases); dielectric constant κ 3% low and 37% (76 cases); Tauc gap 13% low and 23% (31 cases, and 1 with no value). Over amorphous materials of all sorts, they were 1% high and 2% for 50 bond lengths, and 1% high and 13% for 53 coordination numbers. No formation energy or thermal conductivity was compared.", "properties": {"density": {"bar": "met", "least_change_taken_as_resolved": "12%"}, "Young's modulus": {"bar": "missed, with an error in a change of 21% (23% among films), against a bar of 11% and 64% for predicting no change", "least_change_taken_as_resolved": "26%"}, "refractive index": {"bar": "missed, with an error in a change of 4.1% among films, against a bar of 3.5% and 19% for predicting no change", "least_change_taken_as_resolved": "7%"}, "dielectric constant κ": {"bar": "missed, with an error in a change of 37% (45% among films), against a bar of 15% and 90% for predicting no change", "least_change_taken_as_resolved": "57%"}, "mean bond length": {"bar": "missed, with an error in a change of 2.7% among films, against a bar of 2% and 22% for predicting no change", "least_change_taken_as_resolved": "4%"}, "mean coordination number": {"bar": "missed, with an error in a change of 13% (15% among films), against a bar of 10% and 69% for predicting no change", "least_change_taken_as_resolved": "17%"}}}, "atoms_in_the_cell": {"Al": 11, "In": 11, "O": 58, "Sn": 9, "Zn": 7}, "density_g_per_cm3": 5.664, "youngs_modulus_gpa": 119.547, "mean_coordination": 5.237, "mean_bond_length_angstrom": 2.027, "formation_energy_ev_per_atom": -2.151, "bulk_modulus_gpa": 121.817, "shear_modulus_gpa": 44.726, "failures": [], "structure_from_the_learned_potential": {"cubic_cell_side_angstrom": 10.574, "positions_angstrom": {"Al": [[9.911, 2.178, 6.923], [7.55, 9.902, 3.175], [4.269, 2.933, 2.56], [0.009, 6.845, 0.465], [0.394, 4.981, 8.29], [8.335, 9.639, 0.302], [4.366, 7.201, 5.969], [4.366, 10.335, 2.701], [5.751, 10.513, 10.211], [4.848, 4.251, 7.063], [4.91, 1.182, 7.802]], "In": [[8.667, 7.108, 8.596], [7.731, 0.299, 7.922], [10.112, 6.23, 5.697], [2.894, 5.099, 0.41], [2.139, 0.915, 4.828], [7.249, 2.152, 1.894], [1.599, 1.753, 1.341], [2.241, 2.575, 7.699], [9.342, 2.518, 9.893], [4.688, 6.24, 3.214], [2.278, 4.794, 4.955]], "O": [[6.257, 4.202, 5.898], [8.302, 8.868, 1.966], [8.461, 2.322, 8.064], [3.53, 1.302, 3.196], [8.164, 0.987, 3.446], [8.298, 6.117, 4.585], [0.844, 2.643, 3.113], [9.463, 8.008, 6.795], [1.913, 10.493, 0.602], [3.892, 7.602, 9.583], [4.323, 5.998, 7.328], [3.107, 9.129, 2.889], [1.235, 5.727, 6.829], [4.893, 5.059, 10.383], [1.163, 5.703, 1.351], [6.023, 2.74, 3.601], [7.205, 6.701, 10.136], [9.56, 8.41, 10.177], [5.855, 10.268, 3.574], [8.874, 2.939, 5.586], [6.211, 1.44, 9.25], [8.178, 9.088, 4.653], [8.747, 3.535, 2.956], [7.156, 9.557, 9.438], [0.066, 3.106, 0.721], [4.334, 2.848, 8.332], [4.115, 8.71, 6.656], [1.485, 0.574, 8.476], [2.974, 3.216, 1.267], [3.356, 3.684, 6.239], [10.242, 5.978, 9.559], [1.27, 8.108, 0.475], [4.371, 10.449, 8.882], [0.159, 0.232, 4.048], [6.458, 5.279, 2.556], [1.633, 9.605, 5.763], [1.538, 8.488, 8.418], [7.654, 3.516, 0.237], [9.33, 6.122, 1.661], [5.667, 7.078, 4.818], [3.085, 6.744, 4.788], [2.09, 4.905, 9.066], [6.209, 0.888, 6.634], [9.478, 0.374, 6.75], [7.112, 0.281, 0.977], [4.684, 9.88, 0.977], [6.245, 4.507, 8.348], [3.442, 0.985, 6.617], [0.079, 7.868, 4.261], [0.846, 2.2, 5.884], [9.564, 0.383, 10.24], [9.258, 5.239, 7.401], [3.708, 6.766, 1.555], [5.306, 2.429, 1.145], [6.813, 7.298, 7.557], [0.404, 5.019, 4.163], [3.779, 4.364, 3.486], [0.253, 3.149, 8.238]], "Sn": [[7.229, 4.419, 4.186], [5.566, 6.545, 9.009], [10.528, 4.461, 2.288], [2.811, 9.804, 7.573], [3.174, 8.523, 0.82], [10.081, 9.446, 5.496], [9.791, 2.001, 4.101], [0.622, 9.731, 9.791], [5.728, 3.299, 9.928]], "Zn": [[6.201, 1.235, 4.808], [7.532, 5.519, 0.981], [2.479, 6.709, 8.282], [2.003, 8.255, 4.207], [9.028, 7.456, 3.124], [7.773, 4.054, 7.218], [7.306, 7.624, 5.695]]}}, "structure_relaxed_by_dft": {"cubic_cell_side_angstrom": 10.558, "positions_angstrom": {"Al": [[9.888, 2.176, 6.913], [7.549, 9.895, 3.178], [4.262, 2.923, 2.552], [0.002, 6.835, 0.467], [0.385, 4.967, 8.277], [8.313, 9.617, 0.302], [4.363, 7.192, 5.958], [4.366, 10.318, 2.695], [5.74, 10.498, 10.198], [4.841, 4.242, 7.048], [4.902, 1.186, 7.792]], "In": [[8.647, 7.092, 8.584], [7.718, 0.284, 7.904], [10.094, 6.226, 5.688], [2.891, 5.086, 0.408], [2.145, 0.922, 4.83], [7.248, 2.154, 1.883], [1.596, 1.734, 1.354], [2.236, 2.589, 7.714], [9.329, 2.514, 9.873], [4.672, 6.237, 3.203], [2.268, 4.769, 4.943]], "O": [[6.24, 4.175, 5.884], [8.287, 8.854, 1.966], [8.437, 2.305, 8.052], [3.531, 1.298, 3.192], [8.17, 0.991, 3.427], [8.285, 6.109, 4.576], [0.866, 2.65, 3.123], [9.453, 8.003, 6.798], [1.937, 10.478, 0.57], [3.874, 7.595, 9.558], [4.31, 5.988, 7.311], [3.103, 9.117, 2.883], [1.231, 5.714, 6.821], [4.887, 5.057, 10.37], [1.163, 5.691, 1.344], [6.014, 2.738, 3.585], [7.187, 6.712, 10.13], [9.536, 8.391, 10.158], [5.857, 10.261, 3.566], [8.855, 2.939, 5.579], [6.197, 1.435, 9.23], [8.173, 9.094, 4.66], [8.735, 3.538, 2.953], [7.134, 9.528, 9.421], [0.048, 3.072, 0.745], [4.332, 2.852, 8.326], [4.127, 8.703, 6.652], [1.466, 0.579, 8.457], [2.972, 3.196, 1.249], [3.35, 3.668, 6.23], [10.226, 5.961, 9.55], [1.25, 8.104, 0.494], [4.351, 10.438, 8.876], [0.168, 0.235, 4.035], [6.439, 5.275, 2.548], [1.636, 9.59, 5.759], [1.537, 8.469, 8.412], [7.647, 3.522, 0.229], [9.315, 6.111, 1.657], [5.664, 7.065, 4.807], [3.08, 6.725, 4.788], [2.088, 4.854, 9.043], [6.202, 0.892, 6.623], [9.472, 0.373, 6.742], [7.106, 0.288, 0.965], [4.69, 9.854, 0.977], [6.234, 4.509, 8.336], [3.437, 0.989, 6.615], [0.08, 7.853, 4.255], [0.84, 2.21, 5.877], [9.548, 0.375, 10.23], [9.243, 5.229, 7.39], [3.7, 6.763, 1.544], [5.303, 2.418, 1.139], [6.801, 7.282, 7.54], [0.393, 5.007, 4.163], [3.764, 4.357, 3.465], [0.234, 3.142, 8.228]], "Sn": [[7.215, 4.417, 4.177], [5.551, 6.543, 8.996], [10.512, 4.456, 2.284], [2.808, 9.787, 7.564], [3.162, 8.517, 0.811], [10.078, 9.433, 5.488], [9.787, 2.007, 4.097], [0.613, 9.714, 9.77], [5.723, 3.298, 9.914]], "Zn": [[6.188, 1.249, 4.803], [7.518, 5.513, 0.977], [2.476, 6.679, 8.247], [2.006, 8.236, 4.197], [9.009, 7.439, 3.119], [7.76, 4.045, 7.203], [7.298, 7.63, 5.686]]}}, "run_times": ["melt and quench on the learned potential PET-MAD-S 1.6 (with VASP's single points, to correct its pressure), 6 runs (96 to 104 atoms): 2,497 to 5,192 s each on 16 vCPUs (AMD EPYC).", "r²SCAN+rVV10 relaxation in VASP, 6 runs (96 to 104 atoms): 629 to 4,718 s each on 16 vCPUs (AMD EPYC, Intel Xeon).", "r²SCAN response to a field in VASP, 4 runs (96 to 104 atoms): 1,421 to 4,899 s each on 16 vCPUs (AMD EPYC, Intel Xeon).", "r²SCAN+rVV10 force constants in VASP, 4 runs (96 to 104 atoms): 1,322 to 2,713 s each on 16 vCPUs (AMD EPYC, Intel Xeon).", "r²SCAN+rVV10 elastic constants in VASP, 6 runs (96 to 104 atoms): 2,254 to 3,468 s each on 16 vCPUs (AMD EPYC, Intel Xeon).", "HSE06 levels in VASP, 4 runs (96 to 104 atoms): 248 to 486 s each on 16 vCPUs (AMD EPYC, Intel Xeon).", "r²SCAN optical spectrum in VASP, 4 runs (96 to 104 atoms): 1,178 to 1,987 s each on 16 vCPUs (AMD EPYC, Intel Xeon)."]}